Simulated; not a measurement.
{"formula": "K3MgTi7O16", "space_group": "P1", "property": "orbital make-up of the electronic states", "method": {"name": "r²SCAN+U (U = 1.4 eV on Ti), with Löwdin's projections of the states", "program": "our DFT code", "known_error": "In our tests on eleven compounds of Cr to Ni, VASP's U, which acts on other orbitals than our DFT code's, gave the d states 1 to 9 points more of the valence edge, in one made the lowest empty state another band's, and moved the d states' centre up by up to 0.4 eV and the anion's p down by up to 0.6 in the five where those were compared, while another choice of orbitals often changes a share by 10 to 60% of itself."}, "notes": ["Our DFT code projects the states on free atoms' orbitals, made orthogonal by Löwdin's method, and our own script averages over energy, so counts and shares are approximate.", "A shell's centre is the mean energy of the middle 80% of its filled states, over all its element's atoms, and its marks are the means around their 10% and 90% points. Its count includes its share of the bonds, so a formally empty shell has one too.", "What a shell has below the lowest energy that is counted, as in the 2s bands of N, O and F, is left out, so its count can be short.", "Energies are from the valence-band top, and states are counted down to −12 eV, or −17 for K 3p. A shell may have gaps between its marks, so its centre is a mean and needn't be a level. Weight in a distant band can pull a mark far out, and the centre too.", "The U lowers the filled states of the shell that it acts on and raises the empty ones, so these figures depend on its size.", "The shares of the highest filled and the lowest empty state are means over any states that are degenerate with them. Those within 0.3 eV can differ, since a flatter band nearby can outweigh that state.", "The rest of the states lies in shells that aren't named, such as most elements' outer s, or in no orbital, as between the atoms. Most metals' empty p shells aren't projected on, so their neighbours' counts and shares take in part of that weight.", "The remaining notes are on the crystal's structure and ground state.", "r²SCAN+U can choose the wrong magnetic order, or give one to a crystal that really has none.", "A U can give moments to a compound with one d electron that really has none, as it does the metal SrVO₃, and VO₂, whose ions really pair."], "caution": "The crystal's structure or ground state is in some doubt; see the notes after the results.", "structure": {"cell": {"a": 7.109, "b": 7.113, "c": 8.098, "alpha": 98, "beta": 97.01, "gamma": 114.78}, "sites": [["K", "1a", 0, 0, 0], ["K", "1a", 0.354, 0.6679, 1.0368], ["K", "1a", 0.6814, 0.3274, 0.0097], ["Mg", "1a", 0.6943, 0.9908, 0.3865], ["Ti", "1a", -0.0672, 0.7411, 0.3774], ["Ti", "1a", 0.1324, 0.1768, 0.6428], ["Ti", "1a", 0.1939, 0.4899, 0.3922], ["Ti", "1a", 0.3841, 0.9312, 0.6451], ["Ti", "1a", 0.4454, 0.2319, 0.3781], ["Ti", "1a", 0.6318, 0.6814, 0.6421], ["Ti", "1a", 0.8858, 0.4286, 0.6501], ["O", "1a", -0.0325, 0.2654, 0.461], ["O", "1a", 0.0367, 0.5755, 0.2468], ["O", "1a", 0.0233, 0.343, 0.7988], ["O", "1a", 0.1205, 0.6665, 0.5899], ["O", "1a", 0.2087, 1.0034, 0.449], ["O", "1a", 0.3004, 0.0901, 0.7909], ["O", "1a", 0.281, 0.3313, 0.2451], ["O", "1a", 0.3738, 0.4261, 0.5847], ["O", "1a", 0.4508, 0.7525, 0.4533], ["O", "1a", 0.5155, 0.0811, 0.2307], ["O", "1a", 0.5561, 0.8563, 0.7893], ["O", "1a", 0.6099, 0.17, 0.5803], ["O", "1a", 0.708, 0.5029, 0.4453], ["O", "1a", 0.7842, 0.8071, 0.2278], ["O", "1a", 0.792, 0.5972, 0.7871], ["O", "1a", 0.8611, 0.9009, 0.5745]], "relaxed_in": "r²SCAN+U (U = 1.4 eV on Ti)", "starting_structure": "a guess, made by putting other elements into another crystal's structure, and relaxing or resizing it with learned potentials"}, "values": {"filled_shells": {"K 3p": {"electrons_per_atom": 6.0, "centre_eV": -14.49, "lower_mark_eV": -14.6, "upper_mark_eV": -14.4}, "Ti 3d": {"electrons_per_atom": 2.0, "centre_eV": -5.63, "lower_mark_eV": -7.1, "upper_mark_eV": -3.0}, "O 2p": {"electrons_per_atom": 5.0, "centre_eV": -5.01, "lower_mark_eV": -6.9, "upper_mark_eV": -3.6}}, "shares_within_0.3_eV_of_the_valence_band_top_percent": {"Ti 3d": 86, "O 2p": 11, "the rest": 2}, "shares_within_0.3_eV_of_the_conduction_band_bottom_percent": {"Ti 3d": 90, "O 2p": 8, "the rest": 3}, "shares_of_the_highest_filled_state_percent": {"Ti 3d": 84, "O 2p": 14, "the rest": 2}, "shares_of_the_lowest_empty_state_percent": {"Ti 3d": 94, "O 2p": 5, "the rest": 1}, "other_spins_edge_below_the_valence_band_top_eV": 3.02, "other_spins_edge_above_the_conduction_band_bottom_eV": 0.02, "top_and_bottom_have_opposite_spins": false}, "ground_state": {"method": "r²SCAN+U", "program": "our DFT code", "energy_above_hull_meV_per_atom": 0, "magnetic_order": "ferromagnetic", "kind_of_order_is_decided_in_this_method": false}, "notes_on_the_results": {"notes": ["The highest energy at which K 3p holds most of the states is −14.34 eV, and the next band begins 6.50 eV above that.", "The remaining notes are on the crystal's structure and ground state.", "The crystal's relaxation moved far from the starting structure.", "The magnetic order is undecided, since the lowest states are too close to rank with confidence. The spins lie 7.1 Å or more apart and hardly couple, so they would be paramagnetic at all but the lowest temperatures.", "The electrons with a U may settle in several states, and this is the lowest that a search found in this cell."]}, "run_times": {"this_property": ["Our DFT code, r²SCAN+U single point with density of states (27 atoms, 100 k-points, 567-point k-mesh for the density of states, spin-polarised): 12 min on 16 vCPUs (Intel Xeon)."]}}